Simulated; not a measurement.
{"material": "amorphous B₅₄Al₂₈Mg₁₃Si₅ oxynitride with 25% N", "family": "silicate glasses and oxynitrides", "design": {"base": "B", "second": "Al", "second_percent": 28, "third": "Si", "third_percent": 5, "fourth": "Mg", "fourth_percent": 13, "nitrogen": 25}, "nominal_atomic_percent": {"Al": 12.19, "B": 23.5, "Mg": 5.66, "N": 14.12, "O": 42.36, "Si": 2.18}, "method": "The learned potential PET-MAD-S 1.6 cooled 6 melts of about 100 atoms (starting temperature 3000 to 4100 K) at 84 to 110 K/ps, with its pressure corrected to DFT's, to 45% of their starting temperature, and then to 300 K in a few ps. r²SCAN+rVV10 then relaxed each glass's atoms and volume at 0 K. Springs kept the hot anions from pairing. So fast a quench leaves more disorder than a real glass has, and the composition may really crystallise or unmix. VASP then calculated the cells in r²SCAN+rVV10 at one k-point, without spin. A cell counts as relaxed if no force is over 0.15 eV/Å. A learned potential proposes how the ions follow a strain or a field, and directions in which it slides are pinned. That can leave one cell's modulus a fifth too high. The moduli are Voigt's averages, an upper bound. Neighbours are counted within 1.32 times the cation's usual distance to its three nearest anions, and their means are over the cations. The mean bond length averages each kind of bond's median. The formation energy is from the elements' crystals and molecules, whose runs had their own cutoff and k-meshes, with no correction. The electrons' responses are plain r²SCAN's. The spectrum is of independent electrons on a finer mesh, with the empty bands raised by HSE06's shift. Tauc's line is fitted where α is 30,000 to 200,000 per cm, and no gap is given where it ends well below the cells' lowest transitions. The index is at 633 nm, from ε∞ in a finite field, with that spectrum's dispersion.", "check_against_measurements": {"summary": "Against measurements on dense films and bulk glasses of oxides and oxynitrides, this method's mean error, and its root-mean-square error in a change, were: density 1% low and 5% (45 cases); Young's modulus 18% low and 21% (29 cases); index 1% high and 3% (34 cases); dielectric constant κ 3% low and 37% (76 cases); Tauc gap 13% low and 23% (31 cases, and 1 with no value). Over amorphous materials of all sorts, they were 1% high and 2% for 50 bond lengths, and 1% high and 13% for 53 coordination numbers. No formation energy or thermal conductivity was compared.", "properties": {"density": {"bar": "met", "least_change_taken_as_resolved": "12%"}, "Young's modulus": {"bar": "missed, with an error in a change of 21% (23% among films), against a bar of 11% and 64% for predicting no change", "least_change_taken_as_resolved": "26%"}, "refractive index": {"bar": "missed, with an error in a change of 4.1% among films, against a bar of 3.5% and 19% for predicting no change", "least_change_taken_as_resolved": "7%"}, "dielectric constant κ": {"bar": "missed, with an error in a change of 37% (45% among films), against a bar of 15% and 90% for predicting no change", "least_change_taken_as_resolved": "57%"}, "Tauc gap": {"bar": "missed, with an error in a change of 23%, against a bar of 9% and 39% for predicting no change", "least_change_taken_as_resolved": "26%"}, "mean bond length": {"bar": "missed, with an error in a change of 2.7% among films, against a bar of 2% and 22% for predicting no change", "least_change_taken_as_resolved": "4%"}, "mean coordination number": {"bar": "missed, with an error in a change of 13% (15% among films), against a bar of 10% and 69% for predicting no change", "least_change_taken_as_resolved": "17%"}}}, "density_g_per_cm3": {"mean": 2.524, "standard_error": 0.044, "cells": 6}, "youngs_modulus_gpa": {"mean": 86.979, "standard_error": 5.819, "cells": 6}, "refractive_index": {"mean": 1.67, "standard_error": 0.012, "cells": 4}, "static_dielectric_constant": {"mean": 6.682, "standard_error": 0.375, "cells": 4}, "tauc_gap_ev": {"mean": 5.184, "standard_error": 0.138, "cells": 4}, "mean_coordination": {"mean": 3.687, "standard_error": 0.028, "cells": 6}, "mean_bond_length_angstrom": {"mean": 1.674, "standard_error": 0.007, "cells": 6}, "formation_energy_ev_per_atom": {"mean": -2.316, "standard_error": 0.004, "cells": 6}, "reuss_lower_bound_on_youngs_modulus_gpa": 53.99, "neighbours": {"Al": {"N": {"number": 1.082, "median_distance_angstrom": 1.875}, "O": {"number": 3.288, "median_distance_angstrom": 1.804}}, "B": {"N": {"number": 1.092, "median_distance_angstrom": 1.44}, "O": {"number": 1.901, "median_distance_angstrom": 1.384}}, "Mg": {"N": {"number": 0.824, "median_distance_angstrom": 2.127}, "O": {"number": 4.176, "median_distance_angstrom": 2.064}}, "N": {"Al": {"number": 0.929, "median_distance_angstrom": 1.875}, "B": {"number": 1.824, "median_distance_angstrom": 1.44}, "Mg": {"number": 0.329, "median_distance_angstrom": 2.127}, "Si": {"number": 0.2, "median_distance_angstrom": 1.709}}, "O": {"Al": {"number": 0.941, "median_distance_angstrom": 1.804}, "B": {"number": 1.059, "median_distance_angstrom": 1.384}, "Mg": {"number": 0.557, "median_distance_angstrom": 2.064}, "Si": {"number": 0.137, "median_distance_angstrom": 1.648}}, "Si": {"N": {"number": 1.308, "median_distance_angstrom": 1.709}, "O": {"number": 2.692, "median_distance_angstrom": 1.648}}}, "spectrum": {"note": "Near and below the gap it includes the defect states that so fast a quench leaves.", "photon_energy_ev": [4.2, 4.7, 5.2, 5.7, 6.2, 6.7, 7.2, 7.7, 8.2], "epsilon_2": [0.0, 0.005, 0.019, 0.074, 0.252, 0.455, 0.808, 1.209, 1.574]}, "notes_on_the_results": {"remarks": ["HSE06's highest filled and lowest empty levels at Γ, which may be a defect's, lie 4.61, 4.32, 5.13, 4.71 eV apart in the cells. It puts the six levels on each side of the gap 0.95 eV further apart, on average, than r²SCAN does.", "Tauc's line is fitted to the cells' mean r²SCAN spectrum of independent electrons, raised by that much, where α is 30,000 to 200,000 cm⁻¹. α first reaches 10,000 cm⁻¹ at 5.70 eV and 100,000 cm⁻¹ at 6.85 eV.", "The cells' own indices are 1.671, 1.658, 1.702, 1.649, and those cells' mean density is 2.505 g/cm³."]}, "run_times": ["melt and quench on the learned potential PET-MAD-S 1.6 (with VASP's single points, to correct its pressure), 6 runs (99 to 101 atoms): 3,259 to 6,278 s each on 4 vCPUs (AMD EPYC, Intel Xeon).", "r²SCAN+rVV10 relaxation in VASP, 6 runs (99 to 101 atoms): 287 to 487 s each on 16 vCPUs (AMD EPYC, Intel Xeon).", "r²SCAN response to a field in VASP, 4 runs (99 to 101 atoms): 779 to 945 s each on 16 vCPUs (AMD EPYC).", "r²SCAN+rVV10 force constants in VASP, 4 runs (99 to 101 atoms): 379 to 847 s each on 16 vCPUs (AMD EPYC, Intel Xeon).", "r²SCAN+rVV10 elastic constants in VASP, 6 runs (99 to 101 atoms): 561 to 935 s each on 16 vCPUs (AMD EPYC, Intel Xeon).", "HSE06 levels in VASP, 4 runs (99 to 101 atoms): 73 to 142 s each on 16 vCPUs (AMD EPYC, Intel Xeon).", "r²SCAN optical spectrum in VASP, 4 runs (99 to 101 atoms): 317 to 605 s each on 16 vCPUs (AMD EPYC, Intel Xeon)."]}